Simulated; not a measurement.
{"material": "amorphous SiO₂/largely crystalline HfO₂ with an oxide layer of 50% Dy and 50% W", "family": "dipole layers between amorphous silica and largely crystalline hafnia", "design": {"dopant": "Dy", "codopant": "W", "share": 50}, "added_cations_1e14_per_cm2": {"Dy": 3.63, "W": 3.63}, "method": "Learned potentials made this structure. NEP89 quenched the two films, and PET-MAD relaxed them, and then, with every mass set to 25 u, melted the middle of the stack at 5000 K, held it at 3200 K for 4.5 ps, cooled it to 1400 K in 9 ps and then to 100 K, and relaxed it. r²SCAN in our DFT code at 500 eV (PAW, Γ point, dipole correction) then relaxed it for up to 12 steps, towards 0.12 eV/Å. Atoms tagged 0 stayed where the potentials put them, and those tagged 2 moved as one body. The undoped stacks' and crystalline oxides' values were calculated beforehand in our DFT code, with the same PAW files. A threshold shift is the vacuum step of a blank, which is the same stack with a layer of HfO₂, less this stack's. The learned potential is poor for open 4f shells, so it melted Y in place of Dy, and only the DFT relaxation tells the two apart. There Dy is trivalent, with its 4f electrons held in the core, so their levels are left out of the gap.", "check_against_measurements": "This method missed its check: for six elements, differences between mean shifts were 0.32 V off, where 0.25 was allowed and predicting no change gives 0.44. That supports a large change's direction, and not its size. The other quantities are unchecked. Measured with Dy alone, in other stacks: about −0.25 V from a 1 nm cap, of which an unknown share reached the interface (Van Elshocht et al., Journal of Vacuum Science and Technology B 27, 209, 2009). No measured shift was compared for W.", "limits": "There is no silicon channel, gate metal or fixed charge, and the layer was put at the interface by hand. The potentials have no explicit long-range electrostatics. PET-MAD's energies favour large dipoles more than r²SCAN's do, so it probably exaggerates differences between layers. The slab's free faces can set its gap. The melt's height is fixed by an assumed volume for each oxide, which the added thickness mostly repeats.", "note": "This is one small glass. Its step scatters from glass to glass by 0.6 to 1.2 V, depending on the layer, so only the mean of many is a prediction. A state's shares are as our DFT code divides it among the atoms, and another division would give other shares.", "caution": "Some of these results are doubtful; see the notes after them.", "zero_of_the_shifts": "The blank only adds HfO₂ to HfO₂, which should shift nothing, yet its vacuum step lies 0.26 ± 0.05 V from that of the stack with no layer, for an unknown cause. So the zero of these shifts is unsure by about that much, and those from the blank were mostly more negative than the measured ones.", "threshold_shift_of_all_cells_V": {"mean": -0.297, "standard_error": 0.073, "cells": 128, "mean_from_the_stack_with_no_layer": -0.032}, "r2SCAN": {"vacuum_step_hafnia_less_silica_eV": -0.986, "slab_gap_eV": 3.408, "highest_filled_state_shares": {"O": 0.95, "Si": 0.0, "Hf": 0.05, "Dy": 0.0, "W": 0.0}, "lowest_empty_state_shares": {"O": 0.38, "Si": 0.0, "Hf": 0.1, "Dy": 0.0, "W": 0.51}, "threshold_shift_V": -0.622, "largest_force_left_eV_per_angstrom": 0.114, "dopants": {"Dy": {"effective_coordination_number": 5.1, "oxygen_bond_angstrom": 2.246, "share_of_its_oxygens_on_Si": 0.3, "share_of_its_oxygens_on_Hf": 0.4}, "W": {"effective_coordination_number": 4.25, "oxygen_bond_angstrom": 1.812, "share_of_its_oxygens_on_Si": 0.11, "share_of_its_oxygens_on_Hf": 0.44}}, "Si_O_Si_bridges": 44, "oxygens_on_one_Si": 8, "O_O_bonds": 0}, "structure_from_the_learned_potentials": {"cell_angstrom": [10.5, 10.5, 30.0], "elements": "O O O Si O Si O Si O O O Si Si O Si O Si O O Si O O O Si Si O O O Si Si O Si O Si O Si O Si O Si O O Si O Si O O O O Si O O O O O O O O O O Si O Si O Si O O O O O Si O Hf Hf O Hf O O O O O O Hf O Hf Hf O Hf O Hf O O O O O Hf Hf Hf O O Hf O Hf O O O O Hf Hf O O O Hf O O O Hf O O Hf O O O Hf O O O O O O Hf O Hf O O O Hf O O Hf O O Hf O Dy O O O O O O O W O Dy O W W O O O O O Dy O O O O Dy W", "tags": "11101001101000111110100100000011100101010110010010110101001111001000111022211212212212111122111211121212112121212212112221222121211121221212122111111111111111111111111111", "positions_angstrom": [[2.586, 5.717, 9.927], [2.471, 1.442, 11.396], [4.618, 0.478, 9.925], [3.048, 6.274, 8.499], [5.738, 5.639, 9.866], [3.704, 4.766, 6.034], [3.866, 1.414, 7.544], [3.291, 0.171, 10.773], [1.06, 8.293, 11.895], [5.513, 8.206, 5.419], [8.889, 8.428, 11.653], [8.765, 9.824, 6.352], [5.03, 0.634, 8.361], [2.208, 0.648, 5.595], [2.562, 8.4, 12.509], [6.979, 1.171, 12.919], [5.67, 7.09, 9.08], [8.091, 9.679, 14.408], [8.855, 1.799, 9.737], [8.962, 6.721, 6.543], [3.357, 7.123, 12.009], [8.94, 5.704, 7.822], [10.147, 10.12, 5.507], [2.938, 5.63, 11.496], [7.987, 1.631, 8.338], [7.657, 6.452, 5.572], [0.04, 3.918, 8.98], [5.44, 9.821, 7.469], [5.764, 9.775, 5.862], [8.961, 4.293, 8.619], [3.487, 9.734, 12.085], [6.792, 10.149, 13.593], [0.867, 1.419, 9.123], [3.611, 1.467, 5.944], [2.461, 5.691, 5.431], [7.313, 7.971, 11.469], [8.666, 0.412, 7.541], [6.228, 2.614, 13.024], [1.766, 6.825, 7.677], [0.967, 10.309, 9.091], [6.324, 6.992, 7.616], [8.111, 4.555, 9.975], [1.015, 1.47, 12.238], [6.371, 1.542, 8.411], [6.106, 6.777, 6.011], [0.14, 0.108, 12.282], [8.414, 3.063, 7.689], [5.112, 5.533, 5.608], [2.337, 9.842, 9.799], [1.471, 6.856, 6.068], [6.574, 8.104, 9.997], [10.28, 9.58, 9.892], [4.819, 0.511, 5.267], [1.626, 1.926, 13.689], [8.879, 8.308, 6.948], [4.156, 4.661, 11.948], [3.632, 4.993, 7.654], [3.628, 3.132, 5.621], [1.753, 4.918, 12.343], [9.87, 1.922, 16.074], [10.29, 9.206, 11.469], [6.526, 8.997, 12.429], [1.202, 9.896, 6.014], [1.726, 8.403, 5.534], [6.862, 5.024, 10.919], [1.096, 9.805, 7.618], [4.09, 7.516, 8.697], [7.354, 10.024, 5.535], [6.587, 3.683, 11.828], [0.186, 2.592, 11.419], [10.368, 2.48, 9.826], [10.402, 6.494, 5.801], [4.105, 9.391, 24.299], [9.362, 9.386, 24.311], [5.252, 0.638, 24.733], [1.896, 7.404, 19.236], [4.356, 10.493, 18.633], [0.326, 2.386, 22.914], [6.536, 9.26, 19.005], [5.577, 5.89, 22.914], [5.248, 4.141, 24.728], [3.902, 4.289, 20.769], [4.101, 5.888, 24.298], [8.108, 2.386, 22.728], [5.149, 1.809, 17.499], [1.443, 0.638, 23.196], [6.472, 4.086, 21.114], [5.128, 9.62, 20.415], [1.096, 4.11, 21.109], [0.092, 9.572, 20.744], [0.328, 9.388, 22.916], [8.103, 5.89, 22.727], [1.414, 0.563, 21.121], [0.73, 5.698, 19.232], [3.842, 2.531, 19.025], [1.438, 7.637, 23.192], [2.996, 3.57, 13.193], [7.305, 4.493, 19.158], [0.804, 7.55, 21.026], [2.812, 0.643, 24.672], [2.561, 0.708, 19.458], [0.005, 7.633, 24.726], [10.113, 5.457, 20.813], [5.247, 7.639, 24.73], [3.313, 5.912, 18.972], [1.497, 9.457, 19.233], [8.066, 0.639, 24.69], [4.715, 6.182, 20.58], [4.102, 2.388, 24.301], [8.888, 1.333, 18.653], [2.851, 5.885, 22.71], [3.651, 1.601, 16.228], [1.439, 4.136, 23.194], [2.856, 9.399, 22.711], [6.542, 0.781, 21.096], [5.583, 9.391, 22.919], [2.212, 4.017, 19.365], [9.253, 9.707, 16.878], [2.808, 4.14, 24.667], [9.36, 2.384, 24.311], [0.323, 5.885, 22.911], [2.057, 4.282, 17.392], [8.062, 7.639, 24.684], [6.693, 4.139, 23.21], [0.005, 4.135, 24.729], [2.931, 4.129, 15.003], [2.855, 2.386, 22.71], [8.991, 3.772, 20.18], [2.809, 7.64, 24.662], [4.027, 0.747, 20.978], [8.214, 1.899, 20.583], [8.385, 6.145, 19.91], [9.357, 5.884, 24.31], [7.803, 7.402, 17.494], [8.062, 4.138, 24.684], [8.112, 9.396, 22.728], [4.988, 2.565, 20.767], [0.009, 0.635, 24.731], [6.003, 6.063, 19.038], [6.697, 0.64, 23.214], [9.363, 0.519, 21.102], [5.582, 2.388, 22.92], [6.692, 7.639, 23.211], [7.954, 4.391, 17.242], [3.569, 0.286, 14.433], [6.788, 3.4, 14.4], [4.645, 2.267, 13.26], [3.168, 7.362, 16.207], [1.423, 2.133, 18.635], [2.588, 8.723, 14.076], [1.892, 10.108, 16.109], [6.954, 1.161, 16.653], [7.562, 7.766, 19.204], [0.271, 7.82, 14.906], [3.832, 5.299, 16.636], [6.484, 2.53, 19.204], [8.724, 0.884, 16.958], [1.679, 8.335, 15.91], [5.494, 10.156, 14.536], [9.055, 8.622, 19.662], [5.471, 3.727, 16.906], [3.77, 8.004, 20.29], [8.27, 5.757, 14.973], [1.614, 2.518, 16.333], [0.945, 7.755, 17.477], [6.312, 7.697, 20.992], [7.266, 6.357, 11.816], [5.769, 5.961, 15.628], [8.704, 7.979, 15.493], [7.015, 4.717, 15.677]]}, "structure_after_r2SCAN": {"cell_angstrom": [10.5, 10.5, 30.0], "elements": "O O O Si O Si O Si O O O Si Si O Si O Si O O Si O O O Si Si O O O Si Si O Si O Si O Si O Si O Si O O Si O Si O O O O Si O O O O O O O O O O Si O Si O Si O O O O O Si O Hf Hf O Hf O O O O O O Hf O Hf Hf O Hf O Hf O O O O O Hf Hf Hf O O Hf O Hf O O O O Hf Hf O O O Hf O O O Hf O O Hf O O O Hf O O O O O O Hf O Hf O O O Hf O O Hf O O Hf O Dy O O O O O O O W O Dy O W W O O O O O Dy O O O O Dy W", "tags": "11101001101000111110100100000011100101010110010010110101001111001000111022211212212212111122111211121212112121212212112221222121211121221212122111111111111111111111111111", "positions_angstrom": [[2.581, 5.733, 9.931], [2.456, 1.424, 11.402], [4.614, 0.48, 9.922], [3.048, 6.274, 8.499], [5.732, 5.632, 9.851], [3.704, 4.766, 6.034], [3.866, 1.414, 7.544], [3.282, 0.165, 10.76], [1.045, 8.278, 11.824], [5.513, 8.206, 5.419], [8.867, 8.427, 11.632], [8.765, 9.824, 6.352], [5.03, 0.634, 8.361], [2.208, 0.648, 5.595], [2.529, 8.412, 12.477], [6.929, 1.162, 12.884], [5.666, 7.084, 9.076], [8.015, 9.676, 14.397], [8.853, 1.798, 9.737], [8.962, 6.721, 6.543], [3.331, 7.11, 12.052], [8.94, 5.704, 7.822], [10.147, 10.12, 5.507], [2.908, 5.631, 11.505], [7.987, 1.631, 8.338], [7.657, 6.452, 5.572], [0.04, 3.918, 8.98], [5.44, 9.821, 7.469], [5.764, 9.775, 5.862], [8.961, 4.293, 8.619], [3.488, 9.711, 12.048], [6.73, 10.146, 13.562], [0.866, 1.424, 9.12], [3.611, 1.467, 5.944], [2.461, 5.691, 5.431], [7.294, 7.964, 11.454], [8.666, 0.412, 7.541], [6.194, 2.612, 13.008], [1.766, 6.825, 7.677], [0.956, 10.315, 9.084], [6.324, 6.992, 7.616], [8.106, 4.547, 9.972], [0.993, 1.456, 12.231], [6.371, 1.542, 8.411], [6.106, 6.777, 6.011], [0.128, 0.089, 12.266], [8.414, 3.063, 7.689], [5.112, 5.533, 5.608], [2.325, 9.846, 9.784], [1.471, 6.856, 6.068], [6.567, 8.102, 9.981], [10.254, 9.594, 9.869], [4.819, 0.511, 5.267], [1.594, 1.912, 13.684], [8.879, 8.308, 6.948], [4.12, 4.654, 11.948], [3.632, 4.993, 7.654], [3.628, 3.132, 5.621], [1.714, 4.922, 12.337], [9.808, 1.939, 16.086], [10.267, 9.196, 11.439], [6.494, 8.99, 12.4], [1.202, 9.896, 6.014], [1.726, 8.403, 5.534], [6.851, 5.016, 10.909], [1.096, 9.805, 7.618], [4.09, 7.516, 8.697], [7.354, 10.024, 5.535], [6.553, 3.675, 11.806], [0.18, 2.587, 11.414], [10.364, 2.48, 9.821], [10.402, 6.494, 5.801], [3.997, 9.448, 24.291], [9.254, 9.443, 24.303], [5.143, 0.695, 24.725], [1.835, 7.453, 19.251], [4.275, 10.52, 18.645], [0.217, 2.443, 22.906], [6.467, 9.313, 18.999], [5.469, 5.947, 22.906], [5.14, 4.198, 24.72], [3.788, 4.335, 20.754], [3.993, 5.945, 24.29], [7.999, 2.443, 22.72], [5.075, 1.852, 17.493], [1.334, 0.695, 23.188], [6.337, 4.189, 21.1], [5.05, 9.673, 20.407], [0.999, 4.16, 21.097], [0.005, 9.626, 20.742], [0.22, 9.445, 22.908], [7.995, 5.947, 22.719], [1.324, 0.624, 21.101], [0.66, 5.752, 19.227], [3.757, 2.571, 19.012], [1.329, 7.694, 23.184], [2.95, 3.567, 13.188], [7.243, 4.546, 19.183], [0.707, 7.601, 21.024], [2.703, 0.7, 24.663], [2.471, 0.748, 19.449], [-0.104, 7.69, 24.718], [10.04, 5.521, 20.808], [5.139, 7.696, 24.721], [3.245, 5.96, 18.948], [1.408, 9.5, 19.228], [7.958, 0.696, 24.681], [4.647, 6.209, 20.561], [3.994, 2.445, 24.292], [8.809, 1.343, 18.665], [2.742, 5.942, 22.701], [3.571, 1.602, 16.238], [1.331, 4.193, 23.185], [2.748, 9.456, 22.703], [6.457, 0.836, 21.082], [5.474, 9.448, 22.911], [2.116, 4.069, 19.345], [9.169, 9.73, 16.868], [2.7, 4.196, 24.659], [9.251, 2.441, 24.302], [0.214, 5.942, 22.902], [1.979, 4.331, 17.375], [7.954, 7.696, 24.676], [6.585, 4.196, 23.202], [-0.104, 4.192, 24.72], [2.883, 4.125, 14.998], [2.747, 2.443, 22.702], [8.899, 3.818, 20.209], [2.7, 7.697, 24.653], [3.939, 0.797, 20.973], [8.146, 1.923, 20.578], [8.325, 6.206, 19.898], [9.249, 5.941, 24.302], [7.726, 7.447, 17.492], [7.953, 4.194, 24.676], [8.003, 9.453, 22.72], [4.892, 2.618, 20.752], [-0.099, 0.692, 24.723], [5.935, 6.106, 19.023], [6.589, 0.696, 23.205], [9.29, 0.572, 21.156], [5.474, 2.445, 22.912], [6.584, 7.696, 23.203], [7.835, 4.382, 17.257], [3.492, 0.321, 14.431], [6.774, 3.389, 14.375], [4.608, 2.281, 13.259], [3.124, 7.367, 16.049], [1.342, 2.18, 18.612], [2.461, 8.81, 14.025], [1.846, 10.113, 16.112], [6.88, 1.177, 16.652], [7.488, 7.823, 19.2], [0.189, 7.829, 14.908], [3.765, 5.329, 16.61], [6.387, 2.592, 19.198], [8.649, 0.91, 16.959], [1.628, 8.348, 15.866], [5.415, 10.154, 14.477], [8.98, 8.689, 19.651], [5.371, 3.726, 16.835], [3.698, 8.043, 20.299], [8.229, 5.751, 15.008], [1.547, 2.552, 16.333], [0.96, 7.768, 17.461], [6.242, 7.747, 20.98], [7.247, 6.353, 11.805], [5.702, 5.948, 15.572], [8.634, 7.989, 15.496], [6.95, 4.711, 15.661]]}, "notes_on_the_results": {"known_limit": "Where our DFT code holds a lanthanide's 4f shell in the core, it uses pslibrary's PAW files with an added f projector. That projector was set by agreement with VASP, so a repeat in VASP isn't wholly independent. "}, "run_times": ["melt and quench of 2 cells with the learned potential PET-MAD, 64 runs (170 atoms): 2,054 to 5,430 s each on 4 vCPUs (AMD EPYC, Intel Xeon).", "r²SCAN relaxation in our DFT code, 128 runs (170 atoms): 115 to 960 s each on 16 vCPUs (AMD EPYC, Intel Xeon).", "HSE06 single point in our DFT code, 4 runs (170 atoms): 704 to 1,156 s each on 16 vCPUs (AMD EPYC, Intel Xeon)."]}